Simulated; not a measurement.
{"formula": "AlN", "space_group": "P6_3mc", "property": "surface energy and band edges", "of": {"face": "(1 0 -1 0)", "termination": "AlN, with AlN at 0.90 Å beneath it as cut"}, "method": {"name": "r²SCAN on a slab, with HSE06 for the band edges that are marked so", "program": "dft", "known_error": "In our tests on ten faces, ionisation energies were on average 0.4 eV off in HSE06 and 0.8 in r²SCAN, and up to 1.1 and 1.7 too low (MgO), and seven faces' affinities 0.3 and 0.4 eV off on average, and up to 0.9 and 1.2; the surface energy is untested."}, "notes": ["The band edges are the crystal's own, and leave out the face's states in the gap.", "The cut breaks 12.9 Al–N (1.89 Å) bonds per nm², for the two new faces together.", "The slab is bare and stoichiometric. A learned potential (PET-OMat) chose its cut and starting positions, from which r²SCAN relaxed it, with its middle held. A reconstruction may have been missed.", "The remaining notes are on the crystal's structure and ground state.", "The gap in r²SCAN is typically 20 to 30% too narrow, by our tests."], "caution": "The crystal's structure or ground state is in some doubt; see the notes after the results.", "values": {"surface_energy_J_per_m2": 2.42, "ionisation_energy_eV": 6.18, "electron_affinity_eV": 1.3, "ionisation_energy_hse06_eV": 6.67, "electron_affinity_hse06_eV": 1.07, "gap_at_face_eV": 3.29, "filled_surface_states_above_valence_top_eV": 0.39, "empty_surface_states_below_conduction_bottom_eV": 1.2, "tensile_surface_stress_averaged_over_directions_N_per_m": -1.9, "outer_atoms_move_out_from_slab_middle_A": {"Al": -0.26, "N": -0.05}}, "measured": ["Measured on AlN (wurtzite, P63mc): electron affinity 1.9 eV (298 K).", "Measured on AlN (P63mc): electron affinity 1.9 eV.", "Measured on AlN (P63mc): ionisation energy 9.5 eV (air-exposed epitaxial film, unchanged after sputter and anneal, synchrotron ARUPS)."], "structure": {"cell": {"a": 3.107, "c": 4.978}, "sites": [["Al", "2b", "1/3", "2/3", 0], ["N", "2b", "1/3", "2/3", 0.3816]], "relaxed_in": "r²SCAN", "starting_structure": "a measured one from the Crystallography Open Database", "slab": {"atoms": 32, "thickness_A": 21.5, "surface_cell": {"a": 3.11, "b": 4.98, "gamma": 90.0}}}, "ground_state": {"method": "r²SCAN", "program": "dft", "energy_above_hull_meV_per_atom": 0, "magnetic_order": "none"}, "notes_on_the_results": {"notes": ["The remaining notes are on the crystal's structure and ground state.", "Only estimates put some other structures of this formula higher, so one may still be lower. They rest partly on a stored DFT result in the DFT code's r²SCAN, and partly on structures that a learned potential relaxed, and DFT didn't."]}, "run_times": {"this_property": ["The learned potential PET-OMat, screening and relaxations of candidate slabs, 4 runs (at most 128 atoms): from 22 s (1 face) to 3.0 min (12 faces) on 16 vCPUs (AMD EPYC), summing to 4.4 min.", "r²SCAN relaxation in a fixed cell, 7 runs (cell with vacuum): from 20 s (24 atoms, 24 k-points, 4 steps) to 4.1 min (40 atoms, 84 k-points, 4 steps) on 16 vCPUs (Intel Xeon), summing to 8.8 min.", "r²SCAN single point, 13 runs: from 1 s (4 atoms, 245 k-points) to 58 s (44 atoms, 20 k-points, cell with vacuum) on 4 vCPUs, summing to 3.9 min.", "r²SCAN single point, 6 runs (cell with vacuum): from 11 s (20 atoms, 324 k-points) to 2.4 min (40 atoms, 180 k-points) on 16 vCPUs, summing to 6.1 min.", "r²SCAN single point with band energies, 2 runs (cell with vacuum): 34 s (32 atoms, 35 k-points, bands at 37 k-points) and 51 s (44 atoms, 20 k-points, bands at 28 k-points) on 16 vCPUs (Intel Xeon).", "r²SCAN single point with band energies, 2 runs (4 atoms, bands at 1 k-point): 2 s (144 k-points) and 2 s (245 k-points) on 4 vCPUs (Intel Xeon).", "HSE06 single point, 4 runs: from 6 s (4 atoms, 144 k-points) to 7.7 min (28 atoms, 28 k-points, cell with vacuum) on 16 vCPUs (Intel Xeon), summing to 10 min.", "Together these used 8.5 vCPU-hours.", "These runs were for 4 cuts of its faces together."]}}